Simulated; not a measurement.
{"formula": "CaGa2Te4", "space_group": "I422", "property": "electric field gradients and quadrupole couplings", "method": {"name": "r²SCAN+rVV10", "program": "dft", "known_error": "In our tests on 74 crystals, 83 quadrupole couplings of various elements lay typically 10% from the measured ones, and within 25% four times in five, though small ones can be far off."}, "notes": ["The gradients are for atoms at rest. Vzz is the tensor's principal value of largest size. A coupling is the size of eQVzz/h, for the isotope's tabulated quadrupole moment Q (Stone, IAEA, INDC(NDS)-0833, 2021).", "Spin–orbit coupling is left out, which can move the gradients at and beside Te. In our tests it moved some heavy elements' by next to nothing, and Bi's in Bi₂Se₃ by over half.", "The remaining notes are on the crystal's structure and ground state.", "With spin–orbit coupling a gap in r²SCAN+rVV10 is usually too narrow, so it needn't be nearer the real one than the gap without."], "caution": "The crystal's structure or ground state is in some doubt; see the notes after the results.", "structure": {"cell": {"a": 8.061, "c": 6.657}, "sites": [["Ca", "2a", 0, 0, 0], ["Ga", "4c", 0, 0.5, 0], ["Te", "8j", 0.179, 0.679, 0.25]], "relaxed_in": "r²SCAN+rVV10", "starting_structure": "a calculated one from the Alexandria database"}, "values": {"sites": {"Ca": {"Vzz_1e21_V_per_m2": 0.46, "asymmetry": 0.0, "isotope": "43Ca", "quadrupole_coupling_size_MHz": 0.459, "highest_NQR_line_MHz": 0.098}, "Ga": {"Vzz_1e21_V_per_m2": 1.04, "asymmetry": 0.3, "Vzz_axis": "at right angles to c", "isotope": "69Ga", "quadrupole_coupling_size_MHz": 4.31, "highest_NQR_line_MHz": 2.19}, "Te": {"Vzz_1e21_V_per_m2": -34.1, "asymmetry": 0.38}}}, "ground_state": {"method": "r²SCAN+rVV10", "program": "dft", "energy_above_hull_meV_per_atom": 40, "magnetic_order": "none"}, "notes_on_the_results": {"notes": ["By Löwdin's projections, Ga's p orbital along the axis of Vzz holds 0.64 electrons, and the two across it 0.63 each on average. These counts move charge from anions to cations, so they compare only between sites with like neighbours, and to about 0.03 electron. In our tests an imbalance of under 0.2 electron followed the gradient poorly.", "The remaining notes are on the crystal's structure and ground state.", "Another structure of this formula, one built by analogy with a form of SrGa₂Te₄, in space group Cccm, lies 18 meV per atom below the crystal.", "In r²SCAN+rVV10, a gap as narrow as this crystal's is often half the real one, or less."]}, "run_times": {"this_property": ["r²SCAN+rVV10 single point with electric field gradients (7 atoms, 192 k-points): 22 s on 4 vCPUs (AMD EPYC).", "r²SCAN+rVV10 single point (7 atoms, 192 k-points): 22 s on 4 vCPUs (AMD EPYC).", "Together these used 2.9 vCPU-minutes."]}}